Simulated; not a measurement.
{"formula": "In8GaSn2", "space_group": "Immm", "property": "electric field gradients and quadrupole couplings", "method": {"name": "r²SCAN", "program": "dft", "known_error": "In our tests on 74 crystals, 83 quadrupole couplings of various elements lay typically 10% from the measured ones, and within 25% four times in five, though small ones can be far off."}, "notes": ["The gradients are for atoms at rest. Vzz is the tensor's principal value of largest size. A coupling is the size of eQVzz/h, for the isotope's tabulated quadrupole moment Q (Stone, IAEA, INDC(NDS)-0833, 2021). A site's number counts its element's sites in the structure's order.", "Spin–orbit coupling is left out, which can move the gradients at and beside In and Sn. In our tests it moved some heavy elements' by next to nothing, and Bi's in Bi₂Se₃ by over half.", "The remaining notes are on the crystal's structure and ground state.", "r²SCAN puts grey tin, the reference for Sn, about 0.1 eV per atom too far below white tin, the metal (against the real difference in Mehl et al., arXiv:2010.07168). So a metal's formation energy can be about 0.1 eV too high for each Sn atom, as our fit to measured intermetallics also finds, with a wide scatter. That changes its energy above the hull only where elemental Sn is a competing phase."], "caution": "Some of these results are doubtful; see the notes after them.", "values": {"sites": {"In1": {"Vzz_1e21_V_per_m2": -3.14, "asymmetry": 0.35, "isotope": "115In", "quadrupole_coupling_size_MHz": 58.7, "highest_NQR_line_MHz": 9.69}, "In2": {"Vzz_1e21_V_per_m2": 1.17, "asymmetry": 0.76, "isotope": "115In", "quadrupole_coupling_size_MHz": 21.9, "highest_NQR_line_MHz": 3.48}, "In3": {"Vzz_1e21_V_per_m2": 1.63, "asymmetry": 0.48, "isotope": "115In", "quadrupole_coupling_size_MHz": 30.4, "highest_NQR_line_MHz": 4.97}, "Ga": {"Vzz_1e21_V_per_m2": -2.26, "asymmetry": 0.15, "Vzz_axis": "along c", "isotope": "69Ga", "quadrupole_coupling_size_MHz": 9.33, "highest_NQR_line_MHz": 4.68}, "Sn": {"Vzz_1e21_V_per_m2": 2.67, "asymmetry": 0.94}}}, "structure": {"cell": {"a": 4.932, "b": 8.971, "c": 13.251}, "sites": [["In", "4g", 0, 0.2786, 0], ["In", "4i", 0, 0, 0.1514], ["In", "8l", 0, 0.2364, 0.3466], ["Ga", "2b", 0, 0.5, 0.5], ["Sn", "4j", 0.5, 0, 0.317]], "relaxed_in": "r²SCAN", "starting_structure": "a calculated one from the Alexandria database"}, "ground_state": {"method": "r²SCAN", "program": "dft", "energy_above_hull_meV_per_atom": 66, "magnetic_order": "none"}, "notes_on_the_results": {"notes": ["At Ga, a coarser mesh of k-points changes the gradient by 8%.", "By Löwdin's projections, Ga's p orbital along the axis of Vzz holds 0.60 electrons, and the two across it 0.55 each on average. These counts move charge from anions to cations, so they compare only between sites with like neighbours, and to about 0.03 electron. In our tests an imbalance of under 0.2 electron followed the gradient poorly.", "At In1, In2, In3 and Sn, a coarser mesh of k-points may change the gradient by up to a quarter, or by 0.04 × 10²¹ V/m² where it is small.", "Where the asymmetry is near 1, Vzz's sign and axis say little."]}, "run_times": {"this_property": ["r²SCAN single point with electric field gradients (11 atoms, 675 k-points): 16 s on 16 vCPUs (AMD EPYC).", "r²SCAN single point with electric field gradients (11 atoms, 324 k-points): 30 s on 4 vCPUs (Intel Xeon).", "r²SCAN single point (11 atoms, 324 k-points): 49 s on 4 vCPUs (Intel Xeon).", "Together these used 9.5 vCPU-minutes."]}}